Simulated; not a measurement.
{"formula": "BaRuO4", "space_group": "P2_1/c", "property": "magnetic ground state among collinear orders", "method": {"name": "r²SCAN", "program": "dft", "known_error": "On insulators without a U in our tests, it told rightly whether a magnet has a net moment or is an antiferromagnet in 124 of 135, missed measured ordered moments by 0.4 μB on average, and gave an order to 9 of 22 that really have none."}, "notes": ["The moments are spins alone, and a site's is that within a sphere whose radius is about 0.4 of its atom's shortest bond. That holds only a third to three quarters of a 4d or 5d ion's spin.", "A label such as O1 counts that element's sites, in the structure's order."], "caution": "Some of these results are doubtful; see the notes after them.", "structure": {"cell": {"a": 7.259, "b": 7.826, "c": 9.076, "beta": 126.64}, "sites": [["Ba", "4e", 0.1707, 0.1571, 0.2771], ["Ru", "4e", 0.3102, 0.6699, 0.1965], ["O", "4e", 0.1077, 0.6602, 0.6123], ["O", "4e", 0.1973, 0.5028, 0.2508], ["O", "4e", 0.3224, 0.621, 0.0111], ["O", "4e", 0.4038, 0.2263, 0.1272]], "relaxed_in": "r²SCAN", "starting_structure": "a calculated one from the Alexandria database"}, "values": {"magnetic_order": "antiferromagnetic", "kind_of_order_is_decided_in_this_method": true, "net_moment_μB_per_formula_unit": 0.0, "site_moments_μB": {"Ru": [0.79, -0.79], "O1": [0.17, -0.17], "O2": [0.16, -0.16], "O3": [0.2, -0.2], "O4": [0.17, -0.17]}, "list_of_orders": [{"order": "the ground state's order (spins opposed in all of the Ru–Ru pairs at 4.54 Å, none at 4.57 Å and none at 4.71 Å)", "energy_meV_per_magnetic_atom": -5.0}, {"order": "spins opposed in half of the Ru–Ru pairs at 4.54 Å, all at 4.57 Å and half at 4.71 Å", "energy_meV_per_magnetic_atom": -3.7}, {"order": "spins opposed in all of the Ru–Ru pairs at 4.54 Å, all at 4.57 Å and none at 4.71 Å", "energy_meV_per_magnetic_atom": -3.5}, {"order": "spins opposed in none of the Ru–Ru pairs at 4.54 Å, none at 4.57 Å and all at 4.71 Å", "energy_meV_per_magnetic_atom": -3.4}, {"order": "parallel spins", "energy_meV_per_magnetic_atom": 0}]}, "ground_state": {"method": "r²SCAN", "program": "dft", "energy_above_hull_meV_per_atom": 2}, "notes_on_the_results": {"notes": ["By their coarse meshes of k-points, the list's energies can be several meV off.", "Spins are opposed in all of the Ru–Ru pairs at 4.54 Å and in none at 4.57 Å. The spins form (100) layers 2.2 to 3.6 Å apart, two up and two down.", "This is the lowest state found from 14 collinear starts. The list's distances and energies, per Ru, are from rougher runs with fewer k-points, on the structure relaxed from parallel spins. With the full k-points, and relaxed only where that promised a gain, this state lies 5.1 meV per Ru below parallel spins. The list leaves out further states, from −3.3 up.", "Without a U, the gap in r²SCAN of a compound with moments on an open d shell can be several times too narrow.", "The ground state leaves out spin–orbit coupling, which is strong on Ru, and can change or remove the moments, and with them the order and any gap."]}}